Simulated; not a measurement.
{"formula": "CrNi5Pt2", "space_group": "Pbam", "property": "electric field gradients and quadrupole couplings", "method": {"name": "r²SCAN", "program": "our DFT code", "known_error": "In our tests on 74 crystals, none a known magnet or with a U, 83 quadrupole couplings lay typically 10% from the measured ones, but small ones can be far off, and in four salts with nearly degenerate d orbitals Fe's Mössbauer splittings were mostly 1.6 to 3 times too large."}, "notes": ["The gradients are for atoms at rest. Vzz is the tensor's principal value of largest size. A coupling is the size of eQVzz/h, for the isotope's tabulated quadrupole moment Q (Stone, IAEA, INDC(NDS)-0833, 2021). A site's number counts its element's sites in the structure's order. The gradients are calculated with harder PAW data than usual, which can change the gradients at elements other than Pt by about a tenth.", "Spin–orbit coupling is left out, which can move the gradients at and beside Pt. In our tests it moved some heavy elements' by next to nothing, and Bi's in Bi₂Se₃ by over half.", "The gradient at Pt is what is left of large parts that cancel. In our repeats of gradients over 0.3 × 10²¹ V/m² that passed our other checks, our DFT code's and VASP's sizes differed by over a quarter at 3 of 36 sites of Pd and 12 of 55 of Pt.", "The gradients are those of the magnetic state, whose order, uneven filling of the orbitals or slight distortion can give a site a gradient or an asymmetry that the structure's symmetry forbids. Where it makes a site's atoms differ, the largest is given. An NQR line leaves out the hyperfine field of that order, which would split it.", "The remaining notes are on the crystal's structure and ground state.", "r²SCAN puts the magnetic metals Cr, Fe and Co too low in energy beside many of their compounds, so one that has been made can seem unstable, most of all where that element is among its competing phases.", "r²SCAN can give a metal moments that are too large, or that the real one lacks, and can choose the wrong order."], "caution": "Some of these results are doubtful; see the notes after them.", "values": {"sites": {"Cr": {"Vzz_1e21_V_per_m2": 2.02, "asymmetry": 0.04, "isotope": "53Cr", "quadrupole_coupling_size_MHz": 7.32, "highest_NQR_line_MHz": 3.66}, "Ni1": {"Vzz_1e21_V_per_m2": 2.06, "asymmetry": 0.06, "isotope": "61Ni", "quadrupole_coupling_size_MHz": 8.05, "highest_NQR_line_MHz": 4.03}, "Ni2": {"Vzz_1e21_V_per_m2": 1.14, "asymmetry": 0.43, "isotope": "61Ni", "quadrupole_coupling_size_MHz": 4.47, "highest_NQR_line_MHz": 2.3}, "Ni3": {"Vzz_1e21_V_per_m2": -1.38, "asymmetry": 0.98, "isotope": "61Ni", "quadrupole_coupling_size_MHz": 5.4, "highest_NQR_line_MHz": 3.11}}}, "structure": {"cell": {"a": 5.163, "b": 10.313, "c": 3.651}, "sites": [["Cr", "2a", 0, 0, 0], ["Ni", "2c", 0, 0.5, 0], ["Ni", "4g", -0.0062, 0.2505, 0], ["Ni", "4h", 0.2506, 0.6273, 0.5], ["Pt", "4h", 0.2446, 0.3749, 0.5]], "relaxed_in": "r²SCAN", "starting_structure": "a calculated one from the Alexandria database"}, "ground_state": {"method": "r²SCAN", "program": "our DFT code", "energy_above_hull_meV_per_atom": 57, "magnetic_order": "ferrimagnetic", "kind_of_order_is_decided_in_this_method": false}, "notes_on_the_results": {"notes": ["By Löwdin's projections, Pt's d orbitals hold 9.02 electrons, and dxy + dx²−y² − (dxz + dyz)/2 − dz² is −0.01, with z along the axis of Vzz. These counts move charge from anions to cations, so they compare only between sites with like neighbours, and to about 0.03 electron. A positive imbalance makes Vzz more positive, but uneven p orbitals, which aren't counted, often outweigh it.", "The gradient at Ni1, Ni2 and Ni3 is less sure than the known error says. In our repeats of gradients over 0.3 × 10²¹ V/m² that passed our other checks, our DFT code's and VASP's sizes differed by over a quarter at 17 of 48 sites of Ni and 12 of 44 of Ir, against 4% of all others.", "At Cr, Ni1, Ni2 and Ni3, a coarser mesh of k-points may change the gradient by up to a quarter, or by 0.04 × 10²¹ V/m² where it is small.", "Where the asymmetry is near 1, Vzz's sign and axis say little.", "The remaining notes are on the crystal's structure and ground state.", "The magnetic order is undecided, since the lowest states are too close to rank with confidence."]}, "run_times": {"this_property": ["Our DFT code, r²SCAN single point with electric field gradients, 2 runs (16 atoms, spin-polarised, 800 eV cutoff): 2.1 min (448 k-points) and 4.8 min (936 k-points) on 16 vCPUs (AMD EPYC).", "Our DFT code, r²SCAN single point (16 atoms, 512 k-points, spin-polarised): 2.7 min on 16 vCPUs (Intel Xeon).", "Together these used 2.6 vCPU-hours."]}}